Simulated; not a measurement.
{"formula": "TlZn2NpBr8", "space_group": "R-3", "property": "refractive index and optical absorption", "method": {"name": "r²SCAN+rVV10 by independent particles, moved to HSE06's gap, without excitons, local fields, phonons or spin–orbit coupling", "program": "dft", "known_error": "We have no test on magnets, and in our tests on 54 other crystals with direct gaps over 1.2 eV, it missed the refractive index measured below the gap by 3% on average."}, "notes": ["In a magnet one shift for all transitions is crude, and those within an ion's own shell, which colour many such crystals, are missing. With Tl and Np, spin–orbit coupling could lower the edge by anything from almost nothing to about 1.2 eV, and no value from this spectrum is corrected for that. If p, d or f levels of Tl and Np form a band edge, spin–orbit coupling mixes them, which can brighten a weak or forbidden transition, though not one that parity forbids, and can shrink the spread between polarisations. r²SCAN+rVV10 misplaces the f levels of Np, so the transitions from or to them are unreliable.", "Spin–orbit coupling, which is left out, splits a partly filled f shell, and may change the gap and this spectrum markedly.", "The onsets share the error of HSE06's gap. We have no test on such magnets, and in our tests on four magnetic dioxides of actinides HSE06 missed the measured gap by 0.3 eV on average.", "Coordinates of k are in the reciprocal axes of the conventional cell.", "The remaining notes are on the crystal's structure and ground state.", "A partly filled 5f shell has several states in r²SCAN, and a calculation can end in one that is up to 0.1 eV per atom above the lowest, with another gap and another ranking of the magnetic orders.", "The ground state's moments on neptunium are the spins alone, without the orbital moments that spin–orbit coupling brings. The real moments on neptunium, and their order, may be quite different, or they may vanish.", "r²SCAN puts the filled 5f levels of neptunium too high and the empty ones too low, so the real gap may be much wider than r²SCAN's, as it was by 1.5 to 2 eV in our tests of three dioxides.", "r²SCAN+rVV10 can choose the wrong magnetic order, or give one to a crystal that really has none."], "caution": "Some of these results are doubtful; see the notes after them.", "values": {"refractive_index_at_long_wavelengths": 1.89, "electronic_permittivity": 3.56, "refractive_index_at_589_nm": 1.93, "refractive_index_at_589_nm_by_polarisation": {"across c": 1.92, "along c": 1.94}, "birefringence_at_long_wavelengths": 0.023, "birefringence_at_589_nm": 0.026, "abbe_number": 32, "onset_of_direct_absorption_at_1_per_μm_eV": 4.06, "onset_above_band_gap_eV": 0.26, "onset_of_direct_absorption_at_10_per_μm_eV": 4.79, "direct_absorption_at_589_nm_per_μm": 0, "efficiency_of_an_ideal_solar_cell_0.5_μm_thick_by_direct_absorption_percent": 0.0}, "structure": {"cell": {"a": 6.681, "c": 29.16}, "sites": [["Tl", "3a", 0, 0, 0], ["Zn", "6c", 0, 0, 0.2566], ["Np", "3b", 0, 0, 0.5], ["Br", "6c", 0, 0, 0.336], ["Br", "18f", -0.0061, 0.3108, 0.1075]], "relaxed_in": "r²SCAN+rVV10", "starting_structure": "a calculated one from the Alexandria database"}, "ground_state": {"method": "r²SCAN+rVV10", "program": "dft", "energy_above_hull_meV_per_atom": 73, "magnetic_order": "ferromagnetic", "kind_of_order_is_decided_in_this_method": false}, "notes_on_the_results": {"notes": ["Every transition is moved up by 1.89 eV, which makes the least direct gap 3.82 eV, as in HSE06. That is also its band gap, to within 0.02 eV.", "The transition across r²SCAN+rVV10's least direct gap, at the zone-boundary point k = (0, 0, 1.5), is forbidden or nearly so: its Kane energy 2|p|²/m is under 0.01 eV. The first transition at that point whose mean Kane energy is 1 eV or more lies 2.75 eV higher.", "Some polarisation reaches 1 per μm at 4.05 eV, but from 4.12 to 4.53 eV none does, and only at 4.66 eV do they all. By axis, it is first reached at 4.05 eV across c and 4.54 eV along c. In between, the strongest absorption falls back to 0.00 per μm, at 4.41 eV.", "Up to 11 eV, the mean ε₂, smoothed by 0.1 eV, has peaks of 1.1 at 5.1 eV and 5.1 at 7.6 eV.", "A weaker band lies below the main absorption, and the onset at 1 per μm may be either's.", "The remaining notes are on the crystal's structure and ground state.", "The magnetic order is undecided, since the lowest states are too close to rank with confidence."]}, "run_times": {"this_property": ["HSE06 single point with band energies, 2 runs (12 atoms, 25 k-points, bands at 3 k-points, spin-polarised): 4.7 to 7.0 min each on 16 vCPUs (Intel Xeon).", "PBEsol+U single point, 2 runs (12 atoms, 16 k-points, spin-polarised): 14 to 46 s each on 4 vCPUs (Intel Xeon).", "PBEsol+U search for the lowest filling of the orbitals (12 atoms, 16 k-points, spin-polarised, light settings): 26 s on 4 vCPUs (Intel Xeon).", "r²SCAN+rVV10 single point with independent-particle optics, 2 runs (12 atoms, 128 k-points, spin-polarised): 85 s (1 k-point for the optics, 36 empty bands) and 6.3 min (78 empty bands, k·p interpolation between the k-points) on 16 vCPUs (Intel Xeon).", "Together these used 5.3 vCPU-hours."]}}